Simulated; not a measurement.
{"material": "amorphous Al₀.₇Si₀.₃O₀.₃₇N₀.₈₆ on 4H-SiC", "family": "amorphous insulators on GaN and silicon carbide", "design": {"channel": "4H-SiC", "host": "Al", "guest": "Si", "share": 0.3, "nitrogen": 0.7}, "what": "one periodic stack of amorphous Al₀.₇Si₀.₃O₀.₃₇N₀.₈₆ and 4H-SiC(0001), with two interfaces", "formula": "Al42C120H24N58O24Si138", "method": "Quenched from the melt with the learned potential PET-MAD, and partly relaxed in r²SCAN with the channel's inner planes held. The barriers use this stack's line-up, HSE06 edges for the channel, and dielectric-dependent PBE0 edges for the vibrating glass. The channel is two mirrored halves, whose backs are capped with hydrogen and face each other across a gap.", "check_against_measurements": {"summary": "Barriers for holes were compared with 18 photoemission values from three groups, mostly of simple oxides on GaN. A change of insulator within one group's values was 0.63 eV off, against 1.03 eV for predicting no change, but among the metal oxides alone it was hardly better than predicting no change. Barriers for electrons failed the same check (1.6 eV off, no better than no change), and oxynitrides, the interface's own dipole and the other properties are unchecked.", "properties": {"barrier for holes": {"bar": "missed, with an error in a change of 0.63 eV, where 0.5 was allowed and predicting no change gives 1.03", "least_change_taken_as_resolved": "0.65 eV"}}, "failed": {"barrier for electrons": "an error in a change of 1.63 eV, against a bar of 0.50 and 1.60 for predicting no change"}}, "known_limit": "Against 12 measured cases on GaN and SiC, ten of this method's conduction edges were within about 0.8 eV, as often high as low. MgO's was about 3 eV too low, and that of an oxide of Al and Ti 1.5 eV too high. So a change in the barrier for electrons between insulators was no better than predicting none.", "caveats": ["By our own rule, a cell is partly crystallised if its cations' strongest Bragg peak is over half a perfect crystal's. Glassy ones have 0.15 to 0.4 of it, and some lie between.", "The hybrid's gaps of these glasses can miss those of real films by about 2 eV either way. Silica's is 9.9 eV against a measured 8.9 (Afanas'ev and Stesmans, 2000), and MgO's barriers on GaN are 2.3 eV for holes and 0.1 for electrons, against a measured 1.2 and 2.8 (Supardan and colleagues, 2019)."], "quench_ps": 13.8, "partly_crystallised": false, "strongest_bragg_peak_of_the_cations": 0.421, "barriers_ev": {"electrons": 0.667, "holes": 1.003}, "r2scan_gap_at_one_k_point_ev": 1.993, "largest_force_left_ev_angstrom": 0.045, "structure_from_learned_potential": {"lattice_angstrom": [[9.228, 5.328, 0.0], [-9.228, 5.328, 0.0], [0.0, 0.0, 45.591]], "sites_fractional": [["Si", 0.0008, 0.5058, 0.601], ["Si", 0.1666, 0.8351, 0.6009], ["Si", 0.0012, 0.0076, 0.6018], ["Si", 0.1745, 0.3411, 0.6023], ["Si", 0.3294, 0.6682, 0.6016], ["Si", 0.3325, 0.1687, 0.6011], ["Si", 0.5007, 0.5101, 0.6018], ["Si", 0.672, 0.8388, 0.6023], ["Si", 0.4987, 0.0039, 0.6007], ["Si", 0.67, 0.3368, 0.6014], ["Si", 0.8317, 0.6683, 0.6014], ["Si", 0.8323, 0.1667, 0.6011], ["C", 0.1663, 0.6695, 0.5864], ["C", 0.3336, 0.0036, 0.5871], ["C", 0.169, 0.1712, 0.5874], ["C", 0.3343, 0.5059, 0.5865], ["C", 0.5006, 0.8366, 0.5893], ["C", 0.5006, 0.3373, 0.5893], ["C", 0.6683, 0.672, 0.587], ["C", 0.8342, 0.0042, 0.5869], ["C", 0.6667, 0.1681, 0.5875], ["C", 0.8336, 0.5023, 0.5867], ["C", 1.0, 0.8377, 0.5885], ["C", 0.0007, 0.3353, 0.5894], ["Si", 0.1664, 0.6668, 0.5456], ["Si", 0.3331, 0.0005, 0.5457], ["Si", 0.1672, 0.1675, 0.5461], ["Si", 0.3334, 0.5011, 0.5458], ["Si", 0.5001, 0.8335, 0.5466], ["Si", 0.5, 0.3343, 0.5466], ["Si", 0.6668, 0.6676, 0.546], ["Si", 0.8334, 0.0004, 0.5458], ["Si", 0.6668, 0.1668, 0.5458], ["Si", 0.8334, 0.5005, 0.5458], ["Si", 0.9996, 0.8339, 0.5465], ["Si", 0.0002, 0.3335, 0.5466], ["C", 0.1667, 0.5, 0.5322], ["C", 0.3333, 0.8333, 0.5322], ["C", 0.1667, 1.0, 0.5322], ["C", 0.3333, 0.3333, 0.5322], ["C", 0.5, 0.6667, 0.5322], ["C", 0.5, 0.1667, 0.5322], ["C", 0.6667, 0.5, 0.5322], ["C", 0.8333, 0.8333, 0.5322], ["C", 0.6667, 1.0, 0.5322], ["C", 0.8333, 0.3333, 0.5322], ["C", 0.0, 0.6667, 0.5322], ["C", 0.0, 0.1667, 0.5322], ["Si", 0.1667, 0.5, 0.4906], ["Si", 0.3333, 0.8333, 0.4906], ["Si", 0.1667, 1.0, 0.4906], ["Si", 0.3333, 0.3333, 0.4906], ["Si", 0.5, 0.6667, 0.4906], ["Si", 0.5, 0.1667, 0.4906], ["Si", 0.6667, 0.5, 0.4906], ["Si", 0.8333, 0.8333, 0.4906], ["Si", 0.6667, 1.0, 0.4906], ["Si", 0.8333, 0.3333, 0.4906], ["Si", 0.0, 0.6667, 0.4906], ["Si", 0.0, 0.1667, 0.4906], ["C", 0.1667, 0.6667, 0.4768], ["C", 0.3333, 0.0, 0.4768], ["C", 0.1667, 0.1667, 0.4768], ["C", 0.3333, 0.5, 0.4768], ["C", 0.5, 0.8333, 0.4768], ["C", 0.5, 0.3333, 0.4768], ["C", 0.6667, 0.6667, 0.4768], ["C", 0.8333, 0.0, 0.4768], ["C", 0.6667, 0.1667, 0.4768], ["C", 0.8333, 0.5, 0.4768], ["C", 0.0, 0.8333, 0.4768], ["C", 0.0, 0.3333, 0.4768], ["Si", 0.1667, 0.6667, 0.4354], ["Si", 0.3333, 0.0, 0.4354], ["Si", 0.1667, 0.1667, 0.4354], ["Si", 0.3333, 0.5, 0.4354], ["Si", 0.5, 0.8333, 0.4354], ["Si", 0.5, 0.3333, 0.4354], ["Si", 0.6667, 0.6667, 0.4354], ["Si", 0.8333, 0.0, 0.4354], ["Si", 0.6667, 0.1667, 0.4354], ["Si", 0.8333, 0.5, 0.4354], ["Si", 0.0, 0.8333, 0.4354], ["Si", 0.0, 0.3333, 0.4354], ["C", 1.0, 0.5, 0.4217], ["C", 0.1667, 0.8333, 0.4217], ["C", 0.0, 0.0, 0.4217], ["C", 0.1667, 0.3333, 0.4217], ["C", 0.3333, 0.6667, 0.4217], ["C", 0.3333, 0.1667, 0.4217], ["C", 0.5, 0.5, 0.4217], ["C", 0.6667, 0.8333, 0.4217], ["C", 0.5, 1.0, 0.4217], ["C", 0.6667, 0.3333, 0.4217], ["C", 0.8333, 0.6667, 0.4217], ["C", 0.8333, 0.1667, 0.4217], ["Si", 1.0, 0.5, 0.3802], ["Si", 0.1667, 0.8333, 0.3802], ["Si", 0.0, 0.0, 0.3802], ["Si", 0.1667, 0.3333, 0.3802], ["Si", 0.3333, 0.6667, 0.3802], ["Si", 0.3333, 0.1667, 0.3802], ["Si", 0.5, 0.5, 0.3802], ["Si", 0.6667, 0.8333, 0.3802], ["Si", 0.5, 1.0, 0.3802], ["Si", 0.6667, 0.3333, 0.3802], ["Si", 0.8333, 0.6667, 0.3802], ["Si", 0.8333, 0.1667, 0.3802], ["C", 0.1667, 0.6667, 0.3663], ["C", 0.3333, 0.0, 0.3663], ["C", 0.1667, 0.1667, 0.3663], ["C", 0.3333, 0.5, 0.3663], ["C", 0.5, 0.8333, 0.3663], ["C", 0.5, 0.3333, 0.3663], ["C", 0.6667, 0.6667, 0.3663], ["C", 0.8333, 0.0, 0.3663], ["C", 0.6667, 0.1667, 0.3663], ["C", 0.8333, 0.5, 0.3663], ["C", 0.0, 0.8333, 0.3663], ["C", 0.0, 0.3333, 0.3663], ["H", 0.1667, 0.6667, 0.3429], ["H", 0.3333, 0.0, 0.3429], ["H", 0.1667, 0.1667, 0.3429], ["H", 0.3333, 0.5, 0.3429], ["H", 0.5, 0.8333, 0.3429], ["H", 0.5, 0.3333, 0.3429], ["H", 0.6667, 0.6667, 0.3429], ["H", 0.8333, 0.0, 0.3429], ["H", 0.6667, 0.1667, 0.3429], ["H", 0.8333, 0.5, 0.3429], ["H", 0.0, 0.8333, 0.3429], ["H", 0.0, 0.3333, 0.3429], ["Si", 0.9975, 0.5042, 0.997], ["Si", 0.1626, 0.8328, 0.9978], ["Si", 0.9948, 0.9997, 0.0001], ["Si", 0.1644, 0.3343, 0.9979], ["Si", 0.329, 0.6654, 0.9978], ["Si", 0.3324, 0.1682, 0.0013], ["Si", 0.4954, 0.4985, 0.9992], ["Si", 0.6652, 0.8353, 0.9999], ["Si", 0.4978, 0.9994, 0.0008], ["Si", 0.6599, 0.3276, 0.0003], ["Si", 0.8327, 0.6693, 0.9991], ["Si", 0.8305, 0.1659, 0.9988], ["C", 0.1641, 0.6678, 0.0126], ["C", 0.3298, 0.9988, 0.0134], ["C", 0.1641, 0.1677, 0.0132], ["C", 0.3302, 0.4988, 0.0132], ["C", 0.4968, 0.8318, 0.0132], ["C", 0.4987, 0.3343, 0.0143], ["C", 0.6646, 0.6668, 0.0128], ["C", 0.8304, 0.0005, 0.0143], ["C", 0.6655, 0.1669, 0.0142], ["C", 0.8285, 0.4985, 0.0119], ["C", 0.9975, 0.8336, 0.0136], ["C", 0.9978, 0.3357, 0.0116], ["Si", 0.1664, 0.6669, 0.0543], ["Si", 0.3322, 0.999, 0.055], ["Si", 0.1662, 0.1672, 0.0549], ["Si", 0.3324, 0.4996, 0.0546], ["Si", 0.4992, 0.8327, 0.0549], ["Si", 0.4999, 0.3338, 0.0555], ["Si", 0.6665, 0.667, 0.0548], ["Si", 0.8328, 0.9999, 0.0553], ["Si", 0.6671, 0.1671, 0.0554], ["Si", 0.8329, 0.4998, 0.0545], ["Si", 0.9995, 0.8332, 0.055], ["Si", 0.0001, 0.3343, 0.0541], ["C", 0.1667, 0.5, 0.0689], ["C", 0.3333, 0.8333, 0.0689], ["C", 0.1667, 1.0, 0.0689], ["C", 0.3333, 0.3333, 0.0689], ["C", 0.5, 0.6667, 0.0689], ["C", 0.5, 0.1667, 0.0689], ["C", 0.6667, 0.5, 0.0689], ["C", 0.8333, 0.8333, 0.0689], ["C", 0.6667, 1.0, 0.0689], ["C", 0.8333, 0.3333, 0.0689], ["C", 0.0, 0.6667, 0.0689], ["C", 0.0, 0.1667, 0.0689], ["Si", 0.1667, 0.5, 0.1105], ["Si", 0.3333, 0.8333, 0.1105], ["Si", 0.1667, 1.0, 0.1105], ["Si", 0.3333, 0.3333, 0.1105], ["Si", 0.5, 0.6667, 0.1105], ["Si", 0.5, 0.1667, 0.1105], ["Si", 0.6667, 0.5, 0.1105], ["Si", 0.8333, 0.8333, 0.1105], ["Si", 0.6667, 1.0, 0.1105], ["Si", 0.8333, 0.3333, 0.1105], ["Si", 0.0, 0.6667, 0.1105], ["Si", 0.0, 0.1667, 0.1105], ["C", 0.1667, 0.6667, 0.1243], ["C", 0.3333, 0.0, 0.1243], ["C", 0.1667, 0.1667, 0.1243], ["C", 0.3333, 0.5, 0.1243], ["C", 0.5, 0.8333, 0.1243], ["C", 0.5, 0.3333, 0.1243], ["C", 0.6667, 0.6667, 0.1243], ["C", 0.8333, 0.0, 0.1243], ["C", 0.6667, 0.1667, 0.1243], ["C", 0.8333, 0.5, 0.1243], ["C", 0.0, 0.8333, 0.1243], ["C", 0.0, 0.3333, 0.1243], ["Si", 0.1667, 0.6667, 0.1657], ["Si", 0.3333, 0.0, 0.1657], ["Si", 0.1667, 0.1667, 0.1657], ["Si", 0.3333, 0.5, 0.1657], ["Si", 0.5, 0.8333, 0.1657], ["Si", 0.5, 0.3333, 0.1657], ["Si", 0.6667, 0.6667, 0.1657], ["Si", 0.8333, 0.0, 0.1657], ["Si", 0.6667, 0.1667, 0.1657], ["Si", 0.8333, 0.5, 0.1657], ["Si", 0.0, 0.8333, 0.1657], ["Si", 0.0, 0.3333, 0.1657], ["C", 1.0, 0.5, 0.1794], ["C", 0.1667, 0.8333, 0.1794], ["C", 0.0, 0.0, 0.1794], ["C", 0.1667, 0.3333, 0.1794], ["C", 0.3333, 0.6667, 0.1794], ["C", 0.3333, 0.1667, 0.1794], ["C", 0.5, 0.5, 0.1794], ["C", 0.6667, 0.8333, 0.1794], ["C", 0.5, 1.0, 0.1794], ["C", 0.6667, 0.3333, 0.1794], ["C", 0.8333, 0.6667, 0.1794], ["C", 0.8333, 0.1667, 0.1794], ["Si", 1.0, 0.5, 0.2209], ["Si", 0.1667, 0.8333, 0.2209], ["Si", 0.0, 0.0, 0.2209], ["Si", 0.1667, 0.3333, 0.2209], ["Si", 0.3333, 0.6667, 0.2209], ["Si", 0.3333, 0.1667, 0.2209], ["Si", 0.5, 0.5, 0.2209], ["Si", 0.6667, 0.8333, 0.2209], ["Si", 0.5, 1.0, 0.2209], ["Si", 0.6667, 0.3333, 0.2209], ["Si", 0.8333, 0.6667, 0.2209], ["Si", 0.8333, 0.1667, 0.2209], ["C", 0.1667, 0.6667, 0.2347], ["C", 0.3333, 0.0, 0.2347], ["C", 0.1667, 0.1667, 0.2347], ["C", 0.3333, 0.5, 0.2347], ["C", 0.5, 0.8333, 0.2347], ["C", 0.5, 0.3333, 0.2347], ["C", 0.6667, 0.6667, 0.2347], ["C", 0.8333, 0.0, 0.2347], ["C", 0.6667, 0.1667, 0.2347], ["C", 0.8333, 0.5, 0.2347], ["C", 0.0, 0.8333, 0.2347], ["C", 0.0, 0.3333, 0.2347], ["H", 0.1667, 0.6667, 0.2582], ["H", 0.3333, 0.0, 0.2582], ["H", 0.1667, 0.1667, 0.2582], ["H", 0.3333, 0.5, 0.2582], ["H", 0.5, 0.8333, 0.2582], ["H", 0.5, 0.3333, 0.2582], ["H", 0.6667, 0.6667, 0.2582], ["H", 0.8333, 0.0, 0.2582], ["H", 0.6667, 0.1667, 0.2582], ["H", 0.8333, 0.5, 0.2582], ["H", 0.0, 0.8333, 0.2582], ["H", 0.0, 0.3333, 0.2582], ["N", 0.3282, 0.103, 0.8251], ["Al", 0.6761, 0.6685, 0.77], ["Al", 0.1755, 0.1843, 0.6549], ["N", 0.8518, 0.0201, 0.6923], ["N", 0.5143, 0.9692, 0.8044], ["Al", 0.9965, 0.4929, 0.7027], ["Al", 0.0085, 0.3522, 0.8841], ["Al", 0.1609, 0.7956, 0.8837], ["Si", 0.0387, 0.746, 0.8177], ["O", 0.6676, 0.6729, 0.694], ["N", 0.7671, 0.4834, 0.8412], ["N", 0.4347, 0.9727, 0.858], ["N", 0.8205, 0.3083, 0.798], ["Si", 0.5034, 0.3886, 0.7541], ["N", 0.1431, 0.8347, 0.9598], ["Al", 0.3129, 0.3123, 0.94], ["O", 0.1182, 0.2346, 0.7962], ["Al", 0.9116, 0.5752, 0.8745], ["Al", 0.3832, 0.1143, 0.8725], ["N", 0.9595, 0.1799, 0.9017], ["N", 0.0813, 0.6754, 0.8492], ["N", 0.1751, 0.1942, 0.6947], ["Al", 0.3499, 0.7906, 0.7094], ["O", 0.6769, 0.4914, 0.9111], ["Al", 0.4956, 0.6661, 0.9473], ["Al", 0.5367, 0.9614, 0.7662], ["O", 0.1136, 0.1504, 0.8547], ["N", 0.6089, 0.4105, 0.7888], ["N", 0.2173, 0.8377, 0.8017], ["Al", 0.8373, 0.8438, 0.9433], ["O", 0.6218, 0.1227, 0.6934], ["N", 0.3185, 0.9664, 0.6964], ["Al", 0.7977, 0.8724, 0.8251], ["N", 0.4988, 0.4963, 0.9606], ["N", 0.9348, 0.6082, 0.7944], ["Al", 0.1657, 0.567, 0.8316], ["N", 0.694, 0.8897, 0.8569], ["N", 0.6964, 0.3369, 0.639], ["N", 0.1868, 0.8328, 0.6382], ["Si", 0.5107, 0.647, 0.7097], ["N", 0.8349, 0.6675, 0.9595], ["Al", 0.6657, 0.4936, 0.9484], ["Al", 0.7081, 0.309, 0.864], ["Al", 0.6724, 0.6782, 0.6539], ["Si", 0.5379, 0.4303, 0.8893], ["O", 0.3885, 0.3889, 0.9056], ["O", 0.3355, 0.6223, 0.8538], ["O", 0.0246, 0.1118, 0.7453], ["O", 0.1656, 0.4892, 0.9052], ["O", 0.1963, 0.3962, 0.7447], ["N", 0.0044, 0.8889, 0.7033], ["Al", 0.1376, 0.017, 0.8378], ["N", 0.7021, 0.8527, 0.6398], ["O", 0.0397, 0.3693, 0.6922], ["N", 0.3585, 0.7651, 0.7511], ["N", 0.3937, 0.4105, 0.8271], ["O", 0.1701, 0.131, 0.9197], ["Si", 0.832, 0.5039, 0.6501], ["N", 0.3295, 0.6517, 0.9606], ["Al", 0.1911, 0.3691, 0.7045], ["O", 0.6319, 0.3157, 0.9622], ["Al", 0.7402, 0.4568, 0.7204], ["N", 0.8392, 0.0542, 0.8069], ["N", 0.3021, 0.6494, 0.6398], ["Al", 0.8483, 0.0274, 0.7677], ["N", 0.751, 0.1663, 0.8528], ["N", 0.1166, 0.7908, 0.7437], ["O", 0.5055, 0.6857, 0.9083], ["N", 0.8218, 0.1473, 0.9613], ["Al", 0.0399, 0.0625, 0.8912], ["Si", 0.3719, 0.9666, 0.822], ["O", 0.313, 0.1432, 0.6389], ["N", 0.4991, 0.5683, 0.7465], ["Si", 0.1364, 0.8434, 0.7078], ["O", 0.4985, 0.0298, 0.6381], ["Si", 0.2618, 0.8444, 0.7655], ["Al", 0.4617, 0.9542, 0.8991], ["Al", 0.6864, 0.0051, 0.7094], ["Si", 0.8443, 0.0043, 0.6543], ["N", 0.8957, 0.4428, 0.7379], ["N", 0.2085, 0.3542, 0.6391], ["Al", 0.7801, 0.048, 0.8857], ["Si", 0.8731, 0.2207, 0.8236], ["O", 0.1816, 0.9719, 0.8746], ["Si", 0.7883, 0.4497, 0.8053], ["N", 0.0063, 0.5266, 0.959], ["N", 0.5543, 0.3184, 0.7255], ["N", 0.9994, 0.531, 0.6389], ["N", 0.3573, 0.5285, 0.6909], ["Al", 0.4095, 0.2735, 0.8049], ["O", 0.8706, 0.4011, 0.8864], ["O", 0.7756, 0.8507, 0.7521], ["O", 0.305, 0.7803, 0.9005], ["N", 0.6364, 0.9954, 0.9119], ["N", 0.5315, 0.2984, 0.8683], ["N", 0.0019, 0.6925, 0.9069], ["O", 0.8378, 0.4955, 0.6863], ["Al", 0.1874, 0.3128, 0.8314], ["N", 0.6386, 0.6888, 0.8095], ["N", 0.9719, 0.8603, 0.8249], ["N", 0.4999, 0.5415, 0.6386], ["Al", 0.8121, 0.2768, 0.7592], ["Al", 0.1594, 0.5054, 0.9452], ["N", 0.159, 0.3317, 0.9586], ["Al", 0.9498, 0.6269, 0.7559], ["N", 0.1482, 0.6867, 0.6914], ["Al", 0.6071, 0.9859, 0.8391], ["N", 0.8523, 0.8845, 0.9037], ["O", 0.8052, 0.1375, 0.6395], ["Al", 0.6637, 0.1685, 0.6557], ["N", 0.7847, 0.6214, 0.7416], ["Al", 0.3336, 0.6346, 0.8919], ["Al", 0.8213, 0.7771, 0.7193], ["N", 0.3398, 0.1674, 0.963], ["Al", 0.4276, 0.6003, 0.8216], ["N", 0.0036, 0.0395, 0.6389], ["Al", 0.3272, 0.9942, 0.6553], ["N", 0.6634, 0.8399, 0.9606], ["Si", 0.1768, 0.252, 0.7637], ["N", 0.2717, 0.5686, 0.7996], ["N", 0.8116, 0.6433, 0.6388], ["N", 0.0453, 0.3624, 0.8419], ["Al", 0.9885, 0.1677, 0.9429], ["N", 0.9925, 0.0015, 0.962], ["Si", 0.342, 0.5182, 0.653], ["Si", 0.476, 0.1408, 0.947], ["N", 0.5165, 0.0189, 0.9633], ["Si", 0.0036, 0.6769, 0.9439], ["Si", 0.6626, 0.0069, 0.948], ["Al", 0.6729, 0.7624, 0.886], ["O", 0.6012, 0.5838, 0.8687], ["Si", 0.1604, 0.6729, 0.6524], ["Al", 0.3249, 0.5781, 0.7627], ["N", 0.5325, 0.8176, 0.705], ["N", 0.7212, 0.0812, 0.7481], ["Si", 0.0206, 0.0574, 0.7073], ["N", 0.4214, 0.0926, 0.9128], ["Al", 0.466, 0.1227, 0.7183], ["Al", 0.6071, 0.5148, 0.8321], ["N", 0.3377, 0.2612, 0.7661], ["O", 0.4095, 0.0185, 0.753], ["Al", 0.165, 0.0102, 0.9474]]}, "structure_after_r2scan": {"lattice_angstrom": [[9.228, 5.328, 0.0], [-9.228, 5.328, 0.0], [0.0, 0.0, 45.591]], "sites_fractional": [["Si", 0.0015, 0.5037, 0.601], ["Si", 0.1674, 0.8332, 0.6011], ["Si", 0.0021, 0.0059, 0.6017], ["Si", 0.1754, 0.3391, 0.6023], ["Si", 0.3303, 0.6664, 0.6017], ["Si", 0.333, 0.1664, 0.6011], ["Si", 0.5015, 0.5082, 0.6018], ["Si", 0.673, 0.8372, 0.6024], ["Si", 0.4996, 0.0026, 0.6006], ["Si", 0.6704, 0.3348, 0.6017], ["Si", 0.8324, 0.6661, 0.6015], ["Si", 0.833, 0.1648, 0.6009], ["C", 0.1671, 0.6679, 0.5865], ["C", 0.3341, 0.0017, 0.5872], ["C", 0.1698, 0.1696, 0.5874], ["C", 0.335, 0.5042, 0.5865], ["C", 0.5013, 0.8352, 0.5896], ["C", 0.5012, 0.3356, 0.5895], ["C", 0.6692, 0.6703, 0.587], ["C", 0.8349, 0.0027, 0.5868], ["C", 0.6674, 0.1668, 0.5876], ["C", 0.8341, 0.5006, 0.5867], ["C", 0.0006, 0.8358, 0.5887], ["C", 0.0015, 0.3338, 0.5896], ["Si", 0.1665, 0.6665, 0.5456], ["Si", 0.3332, 0.0002, 0.5457], ["Si", 0.1674, 0.1673, 0.546], ["Si", 0.3335, 0.5008, 0.5458], ["Si", 0.5002, 0.8332, 0.5466], ["Si", 0.5001, 0.3339, 0.5466], ["Si", 0.6671, 0.6675, 0.546], ["Si", 0.8335, 0.0002, 0.5458], ["Si", 0.6669, 0.1666, 0.5458], ["Si", 0.8334, 0.5002, 0.5458], ["Si", 0.9998, 0.8336, 0.5465], ["Si", 0.0003, 0.3331, 0.5466], ["C", 0.1667, 0.5, 0.5322], ["C", 0.3333, 0.8333, 0.5322], ["C", 0.1667, 1.0, 0.5322], ["C", 0.3333, 0.3333, 0.5322], ["C", 0.5, 0.6667, 0.5322], ["C", 0.5, 0.1667, 0.5322], ["C", 0.6667, 0.5, 0.5322], ["C", 0.8333, 0.8333, 0.5322], ["C", 0.6667, 1.0, 0.5322], ["C", 0.8333, 0.3333, 0.5322], ["C", 0.0, 0.6667, 0.5322], ["C", 0.0, 0.1667, 0.5322], ["Si", 0.1667, 0.5, 0.4906], ["Si", 0.3333, 0.8333, 0.4906], ["Si", 0.1667, 1.0, 0.4906], ["Si", 0.3333, 0.3333, 0.4906], ["Si", 0.5, 0.6667, 0.4906], ["Si", 0.5, 0.1667, 0.4906], ["Si", 0.6667, 0.5, 0.4906], ["Si", 0.8333, 0.8333, 0.4906], ["Si", 0.6667, 1.0, 0.4906], ["Si", 0.8333, 0.3333, 0.4906], ["Si", 0.0, 0.6667, 0.4906], ["Si", 0.0, 0.1667, 0.4906], ["C", 0.1667, 0.6667, 0.4768], ["C", 0.3333, 0.0, 0.4768], ["C", 0.1667, 0.1667, 0.4768], ["C", 0.3333, 0.5, 0.4768], ["C", 0.5, 0.8333, 0.4768], ["C", 0.5, 0.3333, 0.4768], ["C", 0.6667, 0.6667, 0.4768], ["C", 0.8333, 0.0, 0.4768], ["C", 0.6667, 0.1667, 0.4768], ["C", 0.8333, 0.5, 0.4768], ["C", 0.0, 0.8333, 0.4768], ["C", 0.0, 0.3333, 0.4768], ["Si", 0.1667, 0.6667, 0.4354], ["Si", 0.3333, 0.0, 0.4354], ["Si", 0.1667, 0.1667, 0.4354], ["Si", 0.3333, 0.5, 0.4354], ["Si", 0.5, 0.8333, 0.4354], ["Si", 0.5, 0.3333, 0.4354], ["Si", 0.6667, 0.6667, 0.4354], ["Si", 0.8333, 0.0, 0.4354], ["Si", 0.6667, 0.1667, 0.4354], ["Si", 0.8333, 0.5, 0.4354], ["Si", 0.0, 0.8333, 0.4354], ["Si", 0.0, 0.3333, 0.4354], ["C", 1.0, 0.5, 0.4217], ["C", 0.1667, 0.8333, 0.4217], ["C", 0.0, 0.0, 0.4217], ["C", 0.1667, 0.3333, 0.4217], ["C", 0.3333, 0.6667, 0.4217], ["C", 0.3333, 0.1667, 0.4217], ["C", 0.5, 0.5, 0.4217], ["C", 0.6667, 0.8333, 0.4217], ["C", 0.5, 1.0, 0.4217], ["C", 0.6667, 0.3333, 0.4217], ["C", 0.8333, 0.6667, 0.4217], ["C", 0.8333, 0.1667, 0.4217], ["Si", 1.0, 0.5, 0.3802], ["Si", 0.1667, 0.8333, 0.3802], ["Si", 0.0, 0.0, 0.3802], ["Si", 0.1667, 0.3333, 0.3802], ["Si", 0.3333, 0.6667, 0.3802], ["Si", 0.3333, 0.1667, 0.3802], ["Si", 0.5, 0.5, 0.3802], ["Si", 0.6667, 0.8333, 0.3802], ["Si", 0.5, 1.0, 0.3802], ["Si", 0.6667, 0.3333, 0.3802], ["Si", 0.8333, 0.6667, 0.3802], ["Si", 0.8333, 0.1667, 0.3802], ["C", 0.1667, 0.6667, 0.3663], ["C", 0.3333, 0.0, 0.3663], ["C", 0.1667, 0.1667, 0.3663], ["C", 0.3333, 0.5, 0.3663], ["C", 0.5, 0.8333, 0.3663], ["C", 0.5, 0.3333, 0.3663], ["C", 0.6667, 0.6667, 0.3663], ["C", 0.8333, 0.0, 0.3663], ["C", 0.6667, 0.1667, 0.3663], ["C", 0.8333, 0.5, 0.3663], ["C", 0.0, 0.8333, 0.3663], ["C", 0.0, 0.3333, 0.3663], ["H", 0.1667, 0.6667, 0.3429], ["H", 0.3333, 0.0, 0.3429], ["H", 0.1667, 0.1667, 0.3429], ["H", 0.3333, 0.5, 0.3429], ["H", 0.5, 0.8333, 0.3429], ["H", 0.5, 0.3333, 0.3429], ["H", 0.6667, 0.6667, 0.3429], ["H", 0.8333, 0.0, 0.3429], ["H", 0.6667, 0.1667, 0.3429], ["H", 0.8333, 0.5, 0.3429], ["H", 0.0, 0.8333, 0.3429], ["H", 0.0, 0.3333, 0.3429], ["Si", 0.9984, 0.5018, 0.9973], ["Si", 0.1626, 0.8302, 0.9981], ["Si", 0.9953, 0.9975, 0.0003], ["Si", 0.1649, 0.3315, 0.9982], ["Si", 0.3297, 0.663, 0.998], ["Si", 0.3331, 0.1656, 0.0016], ["Si", 0.4961, 0.4964, 0.9995], ["Si", 0.6658, 0.8335, 0.0003], ["Si", 0.4987, 0.9978, 0.0011], ["Si", 0.6602, 0.3253, 0.0007], ["Si", 0.8334, 0.667, 0.9995], ["Si", 0.8309, 0.1636, 0.9991], ["C", 0.1648, 0.6658, 0.0129], ["C", 0.3303, 0.9966, 0.0135], ["C", 0.1647, 0.1655, 0.0133], ["C", 0.3307, 0.4969, 0.0134], ["C", 0.4973, 0.8301, 0.0134], ["C", 0.4988, 0.3323, 0.0144], ["C", 0.6653, 0.6652, 0.013], ["C", 0.8312, 0.9988, 0.0145], ["C", 0.6661, 0.1652, 0.0144], ["C", 0.8292, 0.4966, 0.012], ["C", 0.998, 0.8317, 0.0138], ["C", 0.9984, 0.3335, 0.0118], ["Si", 0.1666, 0.6666, 0.0544], ["Si", 0.3322, 0.9984, 0.0551], ["Si", 0.1662, 0.1668, 0.055], ["Si", 0.3325, 0.4991, 0.0547], ["Si", 0.4991, 0.8323, 0.0549], ["Si", 0.4997, 0.3334, 0.0555], ["Si", 0.6666, 0.6666, 0.0549], ["Si", 0.8328, 0.9996, 0.0553], ["Si", 0.6672, 0.1669, 0.0554], ["Si", 0.8328, 0.4992, 0.0546], ["Si", 0.9994, 0.8328, 0.055], ["Si", 0.0001, 0.3338, 0.0542], ["C", 0.1667, 0.5, 0.0689], ["C", 0.3333, 0.8333, 0.0689], ["C", 0.1667, 1.0, 0.0689], ["C", 0.3333, 0.3333, 0.0689], ["C", 0.5, 0.6667, 0.0689], ["C", 0.5, 0.1667, 0.0689], ["C", 0.6667, 0.5, 0.0689], ["C", 0.8333, 0.8333, 0.0689], ["C", 0.6667, 1.0, 0.0689], ["C", 0.8333, 0.3333, 0.0689], ["C", 0.0, 0.6667, 0.0689], ["C", 0.0, 0.1667, 0.0689], ["Si", 0.1667, 0.5, 0.1105], ["Si", 0.3333, 0.8333, 0.1105], ["Si", 0.1667, 1.0, 0.1105], ["Si", 0.3333, 0.3333, 0.1105], ["Si", 0.5, 0.6667, 0.1105], ["Si", 0.5, 0.1667, 0.1105], ["Si", 0.6667, 0.5, 0.1105], ["Si", 0.8333, 0.8333, 0.1105], ["Si", 0.6667, 1.0, 0.1105], ["Si", 0.8333, 0.3333, 0.1105], ["Si", 0.0, 0.6667, 0.1105], ["Si", 0.0, 0.1667, 0.1105], ["C", 0.1667, 0.6667, 0.1243], ["C", 0.3333, 0.0, 0.1243], ["C", 0.1667, 0.1667, 0.1243], ["C", 0.3333, 0.5, 0.1243], ["C", 0.5, 0.8333, 0.1243], ["C", 0.5, 0.3333, 0.1243], ["C", 0.6667, 0.6667, 0.1243], ["C", 0.8333, 0.0, 0.1243], ["C", 0.6667, 0.1667, 0.1243], ["C", 0.8333, 0.5, 0.1243], ["C", 0.0, 0.8333, 0.1243], ["C", 0.0, 0.3333, 0.1243], ["Si", 0.1667, 0.6667, 0.1657], ["Si", 0.3333, 0.0, 0.1657], ["Si", 0.1667, 0.1667, 0.1657], ["Si", 0.3333, 0.5, 0.1657], ["Si", 0.5, 0.8333, 0.1657], ["Si", 0.5, 0.3333, 0.1657], ["Si", 0.6667, 0.6667, 0.1657], ["Si", 0.8333, 0.0, 0.1657], ["Si", 0.6667, 0.1667, 0.1657], ["Si", 0.8333, 0.5, 0.1657], ["Si", 0.0, 0.8333, 0.1657], ["Si", 0.0, 0.3333, 0.1657], ["C", 1.0, 0.5, 0.1794], ["C", 0.1667, 0.8333, 0.1794], ["C", 0.0, 0.0, 0.1794], ["C", 0.1667, 0.3333, 0.1794], ["C", 0.3333, 0.6667, 0.1794], ["C", 0.3333, 0.1667, 0.1794], ["C", 0.5, 0.5, 0.1794], ["C", 0.6667, 0.8333, 0.1794], ["C", 0.5, 1.0, 0.1794], ["C", 0.6667, 0.3333, 0.1794], ["C", 0.8333, 0.6667, 0.1794], ["C", 0.8333, 0.1667, 0.1794], ["Si", 1.0, 0.5, 0.2209], ["Si", 0.1667, 0.8333, 0.2209], ["Si", 0.0, 0.0, 0.2209], ["Si", 0.1667, 0.3333, 0.2209], ["Si", 0.3333, 0.6667, 0.2209], ["Si", 0.3333, 0.1667, 0.2209], ["Si", 0.5, 0.5, 0.2209], ["Si", 0.6667, 0.8333, 0.2209], ["Si", 0.5, 1.0, 0.2209], ["Si", 0.6667, 0.3333, 0.2209], ["Si", 0.8333, 0.6667, 0.2209], ["Si", 0.8333, 0.1667, 0.2209], ["C", 0.1667, 0.6667, 0.2347], ["C", 0.3333, 0.0, 0.2347], ["C", 0.1667, 0.1667, 0.2347], ["C", 0.3333, 0.5, 0.2347], ["C", 0.5, 0.8333, 0.2347], ["C", 0.5, 0.3333, 0.2347], ["C", 0.6667, 0.6667, 0.2347], ["C", 0.8333, 0.0, 0.2347], ["C", 0.6667, 0.1667, 0.2347], ["C", 0.8333, 0.5, 0.2347], ["C", 0.0, 0.8333, 0.2347], ["C", 0.0, 0.3333, 0.2347], ["H", 0.1667, 0.6667, 0.2582], ["H", 0.3333, 0.0, 0.2582], ["H", 0.1667, 0.1667, 0.2582], ["H", 0.3333, 0.5, 0.2582], ["H", 0.5, 0.8333, 0.2582], ["H", 0.5, 0.3333, 0.2582], ["H", 0.6667, 0.6667, 0.2582], ["H", 0.8333, 0.0, 0.2582], ["H", 0.6667, 0.1667, 0.2582], ["H", 0.8333, 0.5, 0.2582], ["H", 0.0, 0.8333, 0.2582], ["H", 0.0, 0.3333, 0.2582], ["N", 0.3302, 0.0941, 0.8256], ["Al", 0.679, 0.6609, 0.7701], ["Al", 0.1772, 0.1806, 0.6547], ["N", 0.8557, 0.0163, 0.692], ["N", 0.5171, 0.9598, 0.8046], ["Al", 0.9999, 0.4866, 0.7025], ["Al", 0.0111, 0.3445, 0.8841], ["Al", 0.1624, 0.7877, 0.8839], ["Si", 0.0416, 0.7366, 0.8177], ["O", 0.6707, 0.6672, 0.694], ["N", 0.7716, 0.4747, 0.8413], ["N", 0.4393, 0.9666, 0.858], ["N", 0.8239, 0.2998, 0.798], ["Si", 0.5074, 0.3795, 0.7544], ["N", 0.1424, 0.8307, 0.9601], ["Al", 0.313, 0.3064, 0.9399], ["O", 0.1228, 0.2245, 0.7962], ["Al", 0.9143, 0.5664, 0.8744], ["Al", 0.3854, 0.107, 0.872], ["N", 0.9612, 0.173, 0.902], ["N", 0.0848, 0.6665, 0.8493], ["N", 0.1779, 0.1873, 0.6946], ["Al", 0.3528, 0.7823, 0.7094], ["O", 0.6765, 0.4811, 0.9115], ["Al", 0.497, 0.6627, 0.9475], ["Al", 0.5403, 0.9524, 0.7664], ["O", 0.1145, 0.1412, 0.8549], ["N", 0.6112, 0.3996, 0.789], ["N", 0.2204, 0.8298, 0.8017], ["Al", 0.8376, 0.84, 0.9436], ["O", 0.6245, 0.116, 0.6934], ["N", 0.3213, 0.9611, 0.6965], ["Al", 0.7997, 0.8633, 0.8253], ["N", 0.5001, 0.4936, 0.9609], ["N", 0.9393, 0.5986, 0.7944], ["Al", 0.1693, 0.5579, 0.8317], ["N", 0.6957, 0.881, 0.8571], ["N", 0.6983, 0.3341, 0.6393], ["N", 0.189, 0.8299, 0.6384], ["Si", 0.5136, 0.6399, 0.7099], ["N", 0.8355, 0.6639, 0.9598], ["Al", 0.6657, 0.4895, 0.9485], ["Al", 0.7107, 0.2998, 0.8641], ["Al", 0.6743, 0.6753, 0.654], ["Si", 0.5396, 0.4213, 0.8892], ["O", 0.3907, 0.3822, 0.9057], ["O", 0.3373, 0.6115, 0.8541], ["O", 0.0282, 0.1036, 0.7452], ["O", 0.1677, 0.4829, 0.9055], ["O", 0.2002, 0.3875, 0.7449], ["N", 0.0063, 0.8819, 0.7036], ["Al", 0.139, 0.0076, 0.838], ["N", 0.705, 0.8497, 0.6399], ["O", 0.044, 0.3632, 0.6925], ["N", 0.3611, 0.7564, 0.7513], ["N", 0.3963, 0.4005, 0.8274], ["O", 0.1726, 0.1245, 0.9197], ["Si", 0.8336, 0.5008, 0.6503], ["N", 0.3303, 0.6473, 0.9607], ["Al", 0.1951, 0.3623, 0.7047], ["O", 0.6314, 0.3121, 0.9626], ["Al", 0.7447, 0.4506, 0.7205], ["N", 0.8429, 0.0455, 0.807], ["N", 0.302, 0.6447, 0.64], ["Al", 0.8517, 0.0192, 0.7678], ["N", 0.7543, 0.1578, 0.8528], ["N", 0.1203, 0.7845, 0.7437], ["O", 0.5076, 0.6791, 0.9084], ["N", 0.8223, 0.143, 0.9617], ["Al", 0.042, 0.0559, 0.8914], ["Si", 0.3754, 0.9587, 0.822], ["O", 0.3132, 0.1393, 0.6388], ["N", 0.5025, 0.5604, 0.7465], ["Si", 0.1394, 0.8377, 0.7079], ["O", 0.4998, 0.0286, 0.638], ["Si", 0.2651, 0.8365, 0.7655], ["Al", 0.4639, 0.9488, 0.8991], ["Al", 0.6896, 0.9985, 0.7093], ["Si", 0.8465, 0.0017, 0.6541], ["N", 0.8998, 0.4359, 0.7378], ["N", 0.2116, 0.3509, 0.6392], ["Al", 0.7822, 0.0383, 0.886], ["Si", 0.8758, 0.2113, 0.8237], ["O", 0.1835, 0.9626, 0.8746], ["Si", 0.7916, 0.4409, 0.8054], ["N", 0.0084, 0.5234, 0.9593], ["N", 0.5602, 0.3105, 0.7259], ["N", 0.0005, 0.5291, 0.6389], ["N", 0.3601, 0.5225, 0.6911], ["Al", 0.4105, 0.2638, 0.8051], ["O", 0.8731, 0.3928, 0.8864], ["O", 0.7788, 0.8431, 0.7522], ["O", 0.3076, 0.7742, 0.9003], ["N", 0.6385, 0.9916, 0.912], ["N", 0.5349, 0.2904, 0.8682], ["N", 0.0031, 0.6842, 0.9069], ["O", 0.842, 0.4924, 0.6864], ["Al", 0.1898, 0.3033, 0.8314], ["N", 0.6409, 0.6783, 0.8096], ["N", 0.9739, 0.8499, 0.8252], ["N", 0.5018, 0.5407, 0.6386], ["Al", 0.8156, 0.2693, 0.7592], ["Al", 0.1604, 0.5006, 0.9454], ["N", 0.1596, 0.327, 0.9589], ["Al", 0.9536, 0.6194, 0.756], ["N", 0.1506, 0.6814, 0.6915], ["Al", 0.6096, 0.9774, 0.8393], ["N", 0.853, 0.879, 0.904], ["O", 0.8056, 0.1338, 0.6394], ["Al", 0.6649, 0.1648, 0.6557], ["N", 0.7881, 0.6136, 0.7421], ["Al", 0.3358, 0.628, 0.892], ["Al", 0.8239, 0.7683, 0.7196], ["N", 0.3404, 0.1628, 0.9632], ["Al", 0.4306, 0.59, 0.822], ["N", 0.0055, 0.0381, 0.6388], ["Al", 0.3289, 0.9913, 0.6554], ["N", 0.6638, 0.837, 0.961], ["Si", 0.1808, 0.2432, 0.7637], ["N", 0.2752, 0.5585, 0.7999], ["N", 0.8123, 0.6397, 0.6391], ["N", 0.0482, 0.3536, 0.8419], ["Al", 0.9882, 0.1631, 0.9432], ["N", 0.9933, 0.9984, 0.9622], ["Si", 0.3436, 0.5148, 0.653], ["Si", 0.4765, 0.1363, 0.947], ["N", 0.518, 0.0162, 0.9636], ["Si", 0.0041, 0.672, 0.944], ["Si", 0.6633, 0.0036, 0.9481], ["Al", 0.6748, 0.753, 0.8859], ["O", 0.6046, 0.575, 0.8687], ["Si", 0.1619, 0.6698, 0.6524], ["Al", 0.3292, 0.5706, 0.7631], ["N", 0.5357, 0.8109, 0.7052], ["N", 0.7246, 0.0736, 0.7483], ["Si", 0.023, 0.051, 0.7071], ["N", 0.4228, 0.0868, 0.9128], ["Al", 0.47, 0.1153, 0.7185], ["Al", 0.6094, 0.5036, 0.8322], ["N", 0.3416, 0.2525, 0.7659], ["O", 0.4133, 0.0099, 0.7529], ["Al", 0.1653, 0.0053, 0.9474]]}, "definitions": "The barrier for holes is the channel's valence edge less the insulator's, and that for electrons is the insulator's conduction edge less the channel's. By our own rule, the glass's valence edge passes over one filled level for every 20 anions, which in oxides usually puts it 0.2 to 0.7 eV under the highest, and with nitrogen can put it further. Its conduction edge passes over up to as many empty levels that are spread over fewer than ten atoms.", "run_times": ["r²SCAN and HSE06 on the channel's crystal (8 atoms): 8 s on 16 vCPUs (Intel Xeon).", "melt, quench and vibrations of the glass with PET-MAD, 6 runs (133 atoms): 2,437 to 2,670 s each on 4 vCPUs (AMD EPYC).", "r²SCAN relaxation of the glass in the DFT code, 6 runs (133 atoms): 77 to 305 s each on 16 vCPUs (AMD EPYC, Intel Xeon).", "levels of the glass in the DFT code, once with HSE06 and twice with dielectric-dependent PBE0, 6 runs (133 atoms): 147 to 272 s each on 16 vCPUs (AMD EPYC, Intel Xeon).", "melt and quench of the insulator on the channel with PET-MAD, 10 runs (310 atoms): 825 to 1,618 s each on 16 vCPUs (AMD EPYC, Intel Xeon).", "r²SCAN relaxation of the stack in the DFT code, 10 runs (406 atoms): 157 to 269 s each on 16 vCPUs (AMD EPYC, Intel Xeon)."]}